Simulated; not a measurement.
{"formula": "La6AsSe3S2", "space_group": "C2/m", "property": "plasma frequency and Fermi velocity", "method": {"name": "r²SCAN+rVV10", "program": "The DFT code and BoltzTraP2 26.3.1", "known_error": "In our tests on 28 metals, its plasma frequencies missed the measured ones by 13% in the median and were mostly too high, most of all in the magnets Fe and FeSn, at 1.7 and 2.6 times the measured."}, "notes": ["BoltzTraP2 interpolated the bands from 10432 irreducible k-points. The sums over the Fermi surface are at 300 K, without spin–orbit coupling. The plasma frequency is Drude's, unscreened. All electrons are taken to have one mean free path λ, which isn't calculated. Correlations that make electrons heavier are left out."], "values": {"plasma_frequency_eV": 3.68, "rms_fermi_velocity_1e5_m_per_s": 5.44, "resistivity_times_mean_free_path_1e-16_ohm_m2": 20.9, "lowest_plasma_frequency_eV": 3.04, "highest_plasma_frequency_eV": 4.0, "resistivity_times_mean_free_path_along_best_axis_1e-16_ohm_m2": 17.9, "resistivity_times_mean_free_path_along_worst_axis_1e-16_ohm_m2": 28.4}, "structure": {"cell": {"a": 18.612, "b": 4.257, "c": 8.539, "beta": 103.81}, "sites": [["La", "4i", 0.1653, 0, 0.0934], ["La", "4i", 0.1706, 0, 0.5737], ["La", "4i", 0.4957, 0, 0.7532], ["As", "2a", 0, 0, 0], ["Se", "2c", 0, 0, 0.5], ["Se", "4i", 0.3344, 0, 0.168], ["S", "4i", 0.3328, 0, 0.6663]], "relaxed_in": "r²SCAN+rVV10", "starting_structure": "a calculated one from the Alexandria database"}, "ground_state": {"method": "r²SCAN+rVV10", "program": "dft", "energy_above_hull_meV_per_atom": 6, "magnetic_order": "none"}, "notes_on_the_results": {"notes": ["The plasma frequency is 4.00 eV along b, 3.93 at 18° from [101] and 3.04 at 23° from [10−1], with a root mean square of 3.68. On their own k-mesh, these sums have 0.48 states per eV and atom at the Fermi level.", "The resistivity times λ is 17.9 × 10⁻¹⁶ Ω m² along b, 19.1 at 18° from [101] and 28.4 at 24° from [10−1], with a harmonic mean of 20.9."]}, "run_times": {"this_property": ["r²SCAN+rVV10 single point with band energies, 19 runs (12 atoms, 135 k-points): from 19 s (bands at 69 k-points) to 1.7 min (bands at 1,491 k-points) on 16 vCPUs (AMD EPYC), summing to 19 min.", "BoltzTraP2, band interpolation and Boltzmann transport, 4 runs (12 atoms): from 3 s (6 bands, 69 irreducible k-points) to 8 s (7 bands, 1,411 irreducible k-points) on 4 vCPUs (AMD EPYC), summing to 21 s.", "BoltzTraP2, band interpolation and Boltzmann transport, 2 runs (12 atoms, 7 bands): 30 s (3,692 irreducible k-points) and 3.7 min (10,432 irreducible k-points) on 32 vCPUs (AMD EPYC).", "Together these used 7.3 vCPU-hours."]}}